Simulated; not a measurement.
{"formula": "Rb2TeBr2Cl4", "space_group": "I4/m", "property": "band gap under pressure", "method": {"name": "r²SCAN+rVV10, from cells of slightly less and more volume with the shape and atoms relaxed, at 0 K", "program": "dft", "known_error": "In our tests of r²SCAN on nine mostly stiff crystals without moments, the gap's dE/d ln V was on average 1.0 eV from the measured one and its dE/dP 7 meV per GPa, though a soft crystal's error per GPa can be many times that."}, "notes": ["The slopes leave out spin–orbit coupling, which can change them.", "The remaining notes are on the crystal's structure and ground state.", "The gap of a halide in r²SCAN+rVV10 is typically 25 to 35% too narrow, by our tests."], "values": {"gap_slope_with_pressure_meV_per_GPa": -144, "gap_slope_with_log_volume_eV": 2.31, "least_direct_gap_slope_with_log_volume_eV": 1.19, "hydrostatic_bulk_modulus_GPa": 16.1}, "structure": {"cell": {"a": 7.242, "c": 10.604}, "sites": [["Rb", "4d", 0, 0.5, 0.25], ["Te", "2a", 0, 0, 0], ["Br", "4e", 0, 0, 0.2557], ["Cl", "8h", 0.2106, 0.2818, 0]], "relaxed_in": "r²SCAN+rVV10", "starting_structure": "a calculated one, made by putting other elements into a structure from the Materials Project or the Crystallography Open Database and relaxing it with the learned potential PET-OMat"}, "ground_state": {"method": "r²SCAN+rVV10", "program": "dft", "energy_above_hull_meV_per_atom": 3, "band_gap_eV": 2.39, "band_gap_with_spin_orbit_eV": 2.29, "magnetic_order": "none"}, "notes_on_the_results": {"notes": ["With 2% less and more volume (steps of 0.02 in ln V), and the shape and atoms relaxed, the pressure changes by +0.34 and −0.30 GPa, which is a bulk modulus of 16.1 GPa. Each 1% of volume changes a by 0.34% and c by 0.32%.", "The r²SCAN+rVV10 gap changes by −47 meV when squeezed and by +45 meV when stretched, so dE/d ln V is 2.31 eV and dE/dP is −143.8 meV per GPa.", "The least direct gap changes by −24 meV when squeezed and by +23 meV when stretched, so its dE/d ln V is 1.19 eV and its dE/dP is −74.0 meV per GPa."]}, "run_times": {"this_property": ["r²SCAN+rVV10 relaxation in a fixed cell, 7 runs (9 atoms, 5×5×5 k-mesh): from 6 s (1 step) to 14 s (5 steps) on 16 vCPUs (Intel Xeon), summing to 67 s.", "r²SCAN+rVV10 single point with band energies, 3 runs (9 atoms, 4×4×4 k-mesh, bands at 16 k-points): 8 to 11 s each on 4 vCPUs (Intel Xeon), summing to 27 s.", "Together these used 20 vCPU-minutes."]}}